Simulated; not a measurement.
{"formula": "Ag3PO4", "space_group": "Pmn2_1", "property": "Bader charges", "method": {"name": "r²SCAN, with Bader's analysis of the density", "program": "our DFT code", "known_error": "In our tests on over 100 crystals, our DFT code's and VASP's mean charges of an element differed by 0.01 e in the median, and by about 0.3 e at most, in perchlorates, where our DFT code's match a calculation with all the electrons."}, "notes": ["A Bader charge is not an oxidation state: in a salt it's usually smaller, and in an alloy it also counts how the atoms share the space.", "Our own script averages the atoms' charges, and gives any maximum of the density on a bond between two like atoms of a non-metal or metalloid to those atoms.", "The remaining notes are on the crystal's structure and ground state.", "r²SCAN puts Cu's and Ag's filled d levels too high, so such a compound's gap is typically 0.8 to 1.5 eV too narrow, and can close."], "caution": "The crystal's structure or ground state is in some doubt; see the notes after the results.", "structure": {"cell": {"a": 6.737, "b": 6.17, "c": 5.415}, "sites": [["Ag", "2a", 0, 0.1896, 0], ["Ag", "4b", 0.2128, 0.2924, 0.4663], ["P", "2a", 0, 0.7933, 0.4612], ["O", "2a", 0, 0.0129, 0.5976], ["O", "2a", 0, 0.8275, 0.179], ["O", "4b", 0.1872, 0.6629, 0.5385]], "relaxed_in": "r²SCAN", "starting_structure": "a calculated one from the Open Quantum Materials Database"}, "values": {"mean_charges_e": {"Ag": 0.67, "P": 3.84, "O": -1.47}, "mean_basin_volumes_Å3": {"Ag": 18.8, "P": 2.9, "O": 13.3}}, "ground_state": {"method": "r²SCAN", "program": "our DFT code", "energy_above_hull_meV_per_atom": 24, "magnetic_order": "none"}, "notes_on_the_results": {"notes": ["The remaining notes are on the crystal's structure and ground state.", "The crystal lies 24 meV per atom above another structure of this formula, one built by analogy with a form of Ag₃VO₄, in space group C2/c.", "Another structure of this formula, a measured one (COD 1007043) in space group P-43n, lies 12 meV per atom below the crystal."]}, "run_times": {"this_property": ["Our DFT code, r²SCAN single point with Bader charges (16 atoms, 160 k-points): 34 s on 4 vCPUs (AMD EPYC)."]}}